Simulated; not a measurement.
{"material": "amorphous Si₀.₇Zr₀.₃O₁.₄₅N₀.₃₆ on monolayer WSe₂", "family": "amorphous insulators on monolayer channels", "design": {"channel": "WSe2", "host": "Si", "guest": "Zr", "share": 0.3, "nitrogen": 0.2}, "what": "one cell of amorphous Si₀.₇Zr₀.₃O₁.₄₅N₀.₃₆", "formula": "Zr12N14O59Si28", "method": "Quenched from the melt with the learned potential PET-MAD, which also gave the vibrations, and relaxed with its cell in r²SCAN (our DFT code). The gap with vibrations is from one snapshot, so its difference from the gap at rest is noisy. A gap is at Γ. It passes over one filled level for every 20 anions, and up to as many empty ones that are spread over fewer than ten atoms. The optical permittivity is from r²SCAN in VASP.", "check_against_measurements": {"summary": "This method failed its check, against 20 barriers for holes by photoemission on MoS₂ and WS₂ of one or more layers. A change of insulator was 1.31 eV off (root mean square), where 0.5 was allowed and predicting no change gives 1.28. The values were 1.0 eV off, and the worst, one each of TiO₂ and ZnO, 2.5 eV. Three changes of channel on silica were 0.95 eV off, against 0.57. Six conduction edges by internal photoemission were from 0.4 eV too low to 1.4 eV too high. These figures are from before hydrogen was tethered to the anions in the melt. The channel's gap, which the barrier for electrons subtracts, is unchecked, as are the density, the permittivity and the bonds.", "properties": {}}, "caveats": ["By our own rule, a cell is partly crystallised if its cations' strongest Bragg peak is over half a perfect crystal's. Glassy ones have 0.15 to 0.4 of it, and some lie between.", "The hybrid's gaps of these glasses can miss those of real films by about 2 eV either way. Silica's is 9.9 eV against a measured 8.9 (Afanas'ev and Stesmans, 2000)."], "quench_ps": 14.1, "partly_crystallised": false, "density_g_cm3": 3.025, "optical_permittivity_zz": 2.927, "gap_ev": {"r2scan": 4.256, "hse06": 5.239, "dielectric_dependent_pbe0": 6.829, "dielectric_dependent_pbe0_with_vibrations": 6.788}, "cations": {"Si": {"anions_around": 4.0, "median_bond_angstrom": 1.639}, "Zr": {"anions_around": 5.583, "median_bond_angstrom": 2.097}}, "largest_force_left_ev_angstrom": 0.046, "structure_from_learned_potential": {"lattice_angstrom": [[11.855, 0.0, 0.0], [0.0, 11.855, 0.0], [0.0, 0.0, 11.855]], "sites_fractional": [["Si", 0.8034, 0.5004, 0.8167], ["O", 0.44, 0.132, 0.8656], ["O", 0.5936, 0.8032, 0.4424], ["O", 0.258, 0.2837, 0.3945], ["O", 0.4715, 0.9221, 0.5737], ["Si", 0.3233, 0.9081, 0.0483], ["Si", 0.3433, 0.4338, 0.8212], ["O", 0.4495, 0.3856, 0.5249], ["O", 0.1688, 0.6076, 0.9854], ["O", 0.7191, 0.7989, 0.6606], ["O", 0.2182, 0.1715, 0.8526], ["Si", 0.8171, 0.3173, 0.6186], ["Zr", 0.3443, 0.6208, 0.0574], ["O", 0.3333, 0.7652, 0.7494], ["O", 0.588, 0.0858, 0.4596], ["N", 0.7901, 0.9703, 0.4141], ["Zr", 0.6176, 0.8682, 0.1235], ["Zr", 0.1814, 0.8169, 0.7009], ["O", 0.8532, 0.8538, 0.8403], ["Si", 0.1336, 0.7422, 0.9721], ["O", 0.3981, 0.2481, 0.0833], ["O", 0.2583, 0.7996, 0.9943], ["Si", 0.9895, 0.7379, 0.501], ["Si", 0.2971, 0.967, 0.4199], ["O", 0.3141, 0.894, 0.1816], ["Zr", 0.0927, 0.5485, 0.8236], ["O", 0.591, 0.576, 0.3331], ["O", 0.797, 0.3969, 0.725], ["O", 0.0335, 0.806, 0.0363], ["O", 0.3933, 0.3249, 0.7555], ["O", 0.7152, 0.4777, 0.9188], ["Si", 0.058, 0.3186, 0.5864], ["Zr", 0.4997, 0.5418, 0.479], ["O", 0.1757, 0.4664, 0.2858], ["N", 0.0372, 0.0629, 0.9506], ["N", 0.2015, 0.4118, 0.8264], ["Si", 0.1684, 0.3832, 0.3929], ["Si", 0.0989, 0.9384, 0.4512], ["O", 0.9499, 0.2589, 0.0535], ["Zr", 0.6967, 0.0889, 0.3403], ["O", 0.6433, 0.5786, 0.1105], ["N", 0.0395, 0.3313, 0.4409], ["N", 0.3695, 0.4781, 0.1582], ["Si", 0.4757, 0.2141, 0.7605], ["Si", 0.6664, 0.6705, 0.68], ["O", 0.9021, 0.3392, 0.2646], ["O", 0.2047, 0.4591, 0.5073], ["Si", 0.4664, 0.8109, 0.4903], ["Si", 0.6006, 0.6528, 0.2219], ["Si", 0.7149, 0.0759, 0.0927], ["Zr", 0.7469, 0.8028, 0.3942], ["O", 0.8381, 0.1894, 0.4045], ["Si", 0.9696, 0.1898, 0.9339], ["N", 0.3611, 0.0854, 0.4562], ["N", 0.1732, 0.2614, 0.6448], ["Zr", 0.3391, 0.261, 0.5427], ["Si", 0.475, 0.0565, 0.5368], ["Si", 0.7592, 0.8938, 0.7491], ["O", 0.3853, 0.4428, 0.9522], ["Si", 0.1721, 0.0507, 0.8974], ["O", 0.4333, 0.691, 0.5422], ["O", 0.4583, 0.9323, 0.0253], ["O", 0.1641, 0.6172, 0.676], ["O", 0.9337, 0.5158, 0.8578], ["O", 0.0296, 0.7946, 0.6184], ["O", 0.7809, 0.1751, 0.1696], ["N", 0.2737, 0.6731, 0.2152], ["O", 0.1783, 0.9869, 0.3506], ["O", 0.211, 0.9071, 0.534], ["N", 0.7823, 0.9554, 0.0602], ["O", 0.7474, 0.1993, 0.6278], ["N", 0.3752, 0.8484, 0.3813], ["O", 0.845, 0.1566, 0.8878], ["O", 0.6017, 0.2518, 0.7945], ["O", 0.5543, 0.6962, 0.7531], ["Si", 0.9025, 0.3144, 0.3986], ["N", 0.4853, 0.7362, 0.1778], ["O", 0.099, 0.7346, 0.8395], ["Zr", 0.9253, 0.9214, 0.9727], ["Zr", 0.4719, 0.1116, 0.02], ["O", 0.0364, 0.4507, 0.6406], ["O", 0.0289, 0.8307, 0.4059], ["O", 0.9418, 0.2502, 0.6214], ["O", 0.6412, 0.1317, 0.9894], ["O", 0.821, 0.3786, 0.4942], ["O", 0.6391, 0.5918, 0.5751], ["O", 0.1743, 0.9528, 0.8021], ["O", 0.819, 0.0, 0.6819], ["O", 0.6601, 0.968, 0.8097], ["O", 0.0229, 0.0321, 0.5122], ["O", 0.0563, 0.6193, 0.4812], ["Si", 0.855, 0.2931, 0.1452], ["Si", 0.3626, 0.7818, 0.2508], ["O", 0.2662, 0.0226, 0.9994], ["N", 0.6126, 0.0312, 0.1901], ["O", 0.4363, 0.6776, 0.9301], ["N", 0.7002, 0.7628, 0.2295], ["Si", 0.4272, 0.676, 0.7939], ["O", 0.7747, 0.3924, 0.1054], ["Si", 0.6726, 0.4612, 0.0475], ["Si", 0.1192, 0.5422, 0.5721], ["Zr", 0.7126, 0.1289, 0.7927], ["Si", 0.1593, 0.2774, 0.7884], ["N", 0.4591, 0.1535, 0.637], ["O", 0.3645, 0.5471, 0.3797], ["O", 0.3836, 0.5478, 0.7593], ["O", 0.0299, 0.2718, 0.8421], ["Si", 0.2945, 0.5387, 0.2667], ["O", 0.5633, 0.3812, 0.0595], ["O", 0.8587, 0.7133, 0.4795], ["Zr", 0.8661, 0.0711, 0.5366], ["Si", 0.4261, 0.3813, 0.0728], ["O", 0.765, 0.6146, 0.7572]]}, "structure_after_r2scan": {"lattice_angstrom": [[11.928, -0.215, 0.051], [-0.215, 11.646, -0.255], [0.051, -0.255, 11.948]], "sites_fractional": [["Si", 0.8005, 0.5019, 0.8186], ["O", 0.4417, 0.1282, 0.8534], ["O", 0.5881, 0.7979, 0.4409], ["O", 0.2618, 0.2775, 0.3985], ["O", 0.473, 0.9257, 0.5733], ["Si", 0.319, 0.9149, 0.054], ["Si", 0.3484, 0.4385, 0.8174], ["O", 0.4495, 0.3888, 0.5218], ["O", 0.162, 0.6058, 0.9859], ["O", 0.7259, 0.7959, 0.6603], ["O", 0.2192, 0.1751, 0.8562], ["Si", 0.8196, 0.3138, 0.6174], ["Zr", 0.3395, 0.6213, 0.0535], ["O", 0.3315, 0.7734, 0.7516], ["O", 0.5884, 0.0853, 0.4497], ["N", 0.7876, 0.9618, 0.4152], ["Zr", 0.6172, 0.8672, 0.1212], ["Zr", 0.179, 0.8157, 0.7037], ["O", 0.858, 0.8557, 0.8384], ["Si", 0.1288, 0.7415, 0.9754], ["O", 0.3878, 0.248, 0.067], ["O", 0.253, 0.8018, 0.9998], ["Si", 0.9831, 0.7278, 0.5044], ["Si", 0.2952, 0.9622, 0.4236], ["O", 0.3179, 0.8968, 0.1857], ["Zr", 0.0923, 0.5453, 0.8205], ["O", 0.5931, 0.5799, 0.3282], ["O", 0.7985, 0.3957, 0.7244], ["O", 0.0295, 0.8076, 0.0382], ["O", 0.3978, 0.3261, 0.7521], ["O", 0.7221, 0.4681, 0.9243], ["Si", 0.0616, 0.3099, 0.5878], ["Zr", 0.4977, 0.5447, 0.4738], ["O", 0.1784, 0.4542, 0.2864], ["N", 0.0348, 0.0724, 0.9561], ["N", 0.2082, 0.4155, 0.825], ["Si", 0.1748, 0.377, 0.3951], ["Si", 0.0982, 0.93, 0.4555], ["O", 0.95, 0.2766, 0.0547], ["Zr", 0.7031, 0.0821, 0.3376], ["O", 0.6381, 0.5801, 0.1051], ["N", 0.0454, 0.3229, 0.4438], ["N", 0.3649, 0.4778, 0.1489], ["Si", 0.4819, 0.2178, 0.7573], ["Si", 0.6619, 0.671, 0.6836], ["O", 0.905, 0.3463, 0.2707], ["O", 0.2088, 0.4628, 0.5072], ["Si", 0.4628, 0.8099, 0.4904], ["Si", 0.5955, 0.6543, 0.2181], ["Si", 0.7146, 0.0794, 0.0895], ["Zr", 0.7417, 0.7907, 0.3953], ["O", 0.8461, 0.1824, 0.4015], ["Si", 0.9701, 0.1993, 0.9373], ["N", 0.3621, 0.0839, 0.4596], ["N", 0.1736, 0.2553, 0.6463], ["Zr", 0.3418, 0.2582, 0.5449], ["Si", 0.4792, 0.0587, 0.5317], ["Si", 0.7668, 0.8956, 0.7498], ["O", 0.397, 0.4492, 0.9454], ["Si", 0.1693, 0.0558, 0.9055], ["O", 0.4269, 0.6904, 0.5436], ["O", 0.4521, 0.9388, 0.0241], ["O", 0.1648, 0.6211, 0.6755], ["O", 0.9307, 0.5258, 0.8536], ["O", 0.0256, 0.789, 0.6216], ["O", 0.7842, 0.1796, 0.1685], ["N", 0.2703, 0.6692, 0.2135], ["O", 0.1781, 0.9769, 0.3554], ["O", 0.2091, 0.9042, 0.5374], ["N", 0.7793, 0.9569, 0.0537], ["O", 0.7457, 0.1944, 0.6245], ["N", 0.3735, 0.8448, 0.3832], ["O", 0.8462, 0.1663, 0.8885], ["O", 0.6058, 0.2571, 0.7996], ["O", 0.5514, 0.7103, 0.7528], ["Si", 0.9092, 0.3113, 0.3998], ["N", 0.4818, 0.735, 0.176], ["O", 0.0993, 0.7309, 0.8424], ["Zr", 0.9257, 0.9232, 0.9755], ["Zr", 0.4725, 0.1155, 0.0073], ["O", 0.0424, 0.4454, 0.6447], ["O", 0.0291, 0.8167, 0.4098], ["O", 0.9414, 0.2447, 0.621], ["O", 0.643, 0.1349, 0.9898], ["O", 0.8299, 0.3762, 0.4972], ["O", 0.6342, 0.5912, 0.5758], ["O", 0.168, 0.9522, 0.8106], ["O", 0.8274, 0.0028, 0.6848], ["O", 0.6667, 0.969, 0.8098], ["O", 0.0229, 0.0267, 0.5141], ["O", 0.0466, 0.6064, 0.4856], ["Si", 0.8559, 0.3031, 0.1495], ["Si", 0.3609, 0.7816, 0.2499], ["O", 0.2608, 0.0274, 0.0064], ["N", 0.6162, 0.0314, 0.1878], ["O", 0.4299, 0.6889, 0.9295], ["N", 0.6963, 0.7684, 0.227], ["Si", 0.4244, 0.6869, 0.794], ["O", 0.771, 0.3992, 0.1182], ["Si", 0.6734, 0.4578, 0.0498], ["Si", 0.1191, 0.5405, 0.5722], ["Zr", 0.7157, 0.1337, 0.7933], ["Si", 0.1625, 0.2772, 0.7896], ["N", 0.4701, 0.1616, 0.6305], ["O", 0.3678, 0.5439, 0.3704], ["O", 0.3856, 0.5534, 0.7554], ["O", 0.034, 0.2773, 0.8444], ["Si", 0.2931, 0.5348, 0.2617], ["O", 0.5622, 0.3745, 0.0576], ["O", 0.8532, 0.7038, 0.4786], ["Zr", 0.8674, 0.0661, 0.5364], ["Si", 0.4252, 0.3822, 0.0632], ["O", 0.748, 0.6116, 0.7665]]}, "run_times": ["r²SCAN and HSE06 on the channel in our DFT code, 2 runs (3 to 12 atoms): 24 to 45 s each on 16 vCPUs (AMD EPYC, Intel Xeon).", "melt, quench and vibrations of the glass with PET-MAD, 6 runs (113 atoms): 938 to 1,040 s each on 4 vCPUs (Intel Xeon).", "r²SCAN relaxation of the glass in our DFT code, 6 runs (113 atoms): 189 to 367 s each on 16 vCPUs (AMD EPYC).", "levels of the glass in our DFT code, once with HSE06 and twice with dielectric-dependent PBE0, 6 runs (113 atoms): 261 to 456 s each on 16 vCPUs (AMD EPYC, Intel Xeon).", "melt and quench of the film with PET-MAD, 16 runs (144 atoms): 1,112 to 2,999 s each on 4 vCPUs (AMD EPYC, Intel Xeon).", "relaxation of the sheet on the film with PET-MAD and D3, 16 runs (180 atoms): 383 to 967 s each on 4 vCPUs (AMD EPYC, Intel Xeon).", "r²SCAN+rVV10 relaxation of the stack in our DFT code, 16 runs (180 atoms): 77 to 222 s each on 16 vCPUs (AMD EPYC, Intel Xeon)."]}